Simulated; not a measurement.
{"formula": "NbCoIr2", "space_group": "Amm2", "property": "magnetic ground state among collinear orders", "method": {"name": "r²SCAN", "program": "dft", "known_error": "On metals of V to Ni other than oxides and halides in our tests, it told rightly whether a magnet has a net moment or is an antiferromagnet in 82 of 96, made strong magnets' net moments 14% too large on average, and gave moments to 13 of 22 that have no magnetic order. Its competing phases and elements may have used any of our builds. Put on one zero, their energies agreed within 0.13 meV per atom in nine of ten, but about one magnetic run in fifty ended in another state."}, "notes": ["The moments are spins alone, and a site's is that within a sphere whose radius is about 0.4 of its atom's shortest bond.", "A label such as Nb1 counts that element's sites, in the structure's order.", "The values with spin–orbit coupling rest on a further run, with no atom moved and the spins started along c. All the others leave it out.", "r²SCAN puts the magnetic metals Cr, Fe and Co too low in energy beside many of their compounds, so one that has been made can seem unstable, most of all where that element is among its competing phases.", "Plain r²SCAN's moments in the antiferromagnetic metals that we tested were about right where the measured ones are large, but 1 to 2 μB too high where those are about 2 μB or less. Plain r²SCAN also gives moments, small or large, to many metals that have no magnetic order."], "caution": "Some of these results are doubtful; see the notes after them.", "structure": {"cell": {"a": 4.37, "b": 5.495, "c": 9.427}, "sites": [["Nb", "2a", 0, 0, 0], ["Nb", "2b", 0.5, 0, 0.3296], ["Co", "4d", 0, 0.2449, 0.7488], ["Ir", "2a", 0, 0, 0.5014], ["Ir", "2b", 0.5, 0, 0.8283], ["Ir", "4e", 0.5, 0.2461, 0.5875]], "relaxed_in": "r²SCAN", "starting_structure": "a calculated one from the Open Quantum Materials Database"}, "values": {"magnetic_order": "antiferromagnetic", "kind_of_order_is_decided_in_this_method": true, "net_moment_μB_per_formula_unit": 0.0, "site_moments_μB": {"Nb1": [0.03, -0.03], "Nb2": [0.08, -0.08], "Co": [1.56, -1.56, 1.49, -1.49], "Ir1": [0.05, -0.05]}, "with_spin_orbit": {"sizes_of_spin_moments_μB": {"Co": 1.51}}, "without_it_on_the_same_k_points": {"sizes_of_spin_moments_μB": {"Co": 1.52}}, "list_of_orders": [{"order": "the ground state's order (spins opposed in all of the Co–Co pairs at 2.68 Å, none at 2.80 Å, none at 4.37 Å and half at 4.72 Å)", "energy_meV_per_magnetic_atom": -44}, {"order": "spins opposed in none of the Co–Co pairs at 2.68 Å, none at 2.80 Å, all at 4.37 Å and none at 4.72 Å", "energy_meV_per_magnetic_atom": -17.2}, {"order": "spins opposed in all of the Co–Co pairs at 2.68 Å, all at 2.80 Å, none at 4.37 Å and none at 4.72 Å", "energy_meV_per_magnetic_atom": -17.1}, {"order": "spins opposed in none of the Co–Co pairs at 2.68 Å, none at 2.80 Å, none at 4.37 Å and all at 4.72 Å", "energy_meV_per_magnetic_atom": -15.0}, {"order": "parallel spins", "energy_meV_per_magnetic_atom": 0}]}, "ground_state": {"method": "r²SCAN", "program": "dft", "energy_above_hull_meV_per_atom": 10}, "notes_on_the_results": {"notes": ["By their coarse meshes of k-points, the list's energies can be several meV off.", "Spins are opposed in all of the Co–Co pairs at 2.69 Å and in none at 2.80 Å. The spins form (011) layers 2.4 Å apart, two up and two down.", "This is the lowest state found from 13 collinear starts. The list's distances and energies, per Co, are from rougher runs with fewer k-points, on the structure relaxed from parallel spins. With the two compared states relaxed and with the full k-points, this state lies 46 meV per Co below parallel spins. The list leaves out further states, from −3.2 up."]}}